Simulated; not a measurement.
{"formula": "Y2MgIn2", "space_group": "P4/mbm", "property": "relaxed structure and formation energy", "method": {"name": "r²SCAN", "program": "dft", "known_error": "On alloys and other crystals with few anions or none in our tests, it missed measured formation enthalpies by 0.05 eV per atom and volumes by 1.5% on average. Its competing phases and elements may have used any of our builds. Put on one zero, their energies agreed within 0.13 meV per atom in nine of ten, but about one magnetic run in fifty ended in another state."}, "notes": ["A learned potential took the relaxation's first steps, and DFT finished it. No distortion of lower symmetry was looked for, except any that an order of spins or orbitals brings, so the crystal may be unstable against one.", "The hull is built from a list of measured and predicted phases of these elements, in the same method. Most of those were relaxed by a learned potential and then loosely by DFT, which in a few left the potential's cell as it was.", "In our tests the cohesive energies of 22 transition metals missed by 0.4 eV per atom on average, and a compound carries its elements' errors in proportion.", "The states at the Fermi level are averaged over about 0.1 eV.", "The formation energy is relative to hcp Y (ferromagnetic in r²SCAN, unlike the real metal; the moments lower that metal by about 40 meV per Y atom), hcp Mg and tetragonal In.", "Our list of phases has no other structure of this formula, so none was compared."], "structure": {"cell": {"a": 7.66, "c": 4.581}, "sites": [["Y", "4g", 0.1687, 0.6687, 0], ["Mg", "2b", 0, 0, 0.5], ["In", "4h", 0.3664, 0.8664, 0.5]], "relaxed_in": "r²SCAN", "before_relaxation": {"source": "a calculated one from the Alexandria database", "space_group": "P4/mbm", "cell": {"a": 7.653, "c": 4.615}, "sites": [["Y", "4g", 0.1681, 0.6681, 0], ["Mg", "2b", 0, 0, 0.5], ["In", "4h", 0.3648, 0.8648, 0.5]]}}, "values": {"formation_energy_eV_per_atom": -0.529, "energy_above_hull_meV_per_atom": 33, "cohesive_energy_eV_per_atom": 3.48, "band_gap_eV": 0.0, "states_at_fermi_level_per_eV_per_atom": 0.63, "unenhanced_sommerfeld_coefficient_mJ_per_K2_per_mol_of_atoms": 1.49, "density_g_per_cm3": 5.33, "volume_Å3_per_atom": 26.88, "magnetic_order": "none", "dimensions_of_bonding": 3, "is_polar": false, "nearest_neighbours_Å": {"In–In": 2.9, "Mg–In": 2.99, "Y–In": 3.14}, "neighbours": {"Y": "6 In (2 at 3.14 and 4 at 3.27 Å), 4 Mg at 3.65 Å and 1 Y at 3.66 Å", "Mg": "4 In at 2.99 Å and 8 Y at 3.65 Å [cuboctahedron]", "In": "1 In at 2.90 Å, 2 Mg at 2.99 Å and 6 Y (2 at 3.14 and 4 at 3.27 Å)"}, "lowest_mixture_of_other_formulas": [{"formula": "YMgIn", "space_group": "P-62m", "share_of_atoms": 0.6, "formation_energy_eV_per_atom": -0.524, "structure_is_from": "the Materials Project"}, {"formula": "YIn", "space_group": "Cmcm", "share_of_atoms": 0.4, "formation_energy_eV_per_atom": -0.621, "structure_is_by_analogy": true}], "energy_above_that_mixture_meV_per_atom": 33}, "notes_on_the_results": {"notes": ["The YIn in the mixture lies 17 meV per atom below a measured form, which is in space group Pm-3m (COD 1539397).", "No lower state came from starting with parallel or opposed spins."]}, "run_times": {"relaxation_and_ground_state": ["The learned potential PET-MAD, first guess at the structure, which DFT may not use (10 atoms): 10 s on 4 vCPUs (AMD EPYC).", "r²SCAN single point, 8 runs (10 atoms): from 9 s (128 k-points, light settings) to 29 s (128 k-points, spin-polarised, light settings) on 4 vCPUs (AMD EPYC), summing to 2.1 min.", "r²SCAN single point, 3 runs (20 atoms, 64 k-points, spin-polarised, light settings): 8 to 14 s each on 16 vCPUs (AMD EPYC), summing to 34 s.", "r²SCAN relaxation (10 atoms, 144 k-points, 4 steps): 9 s on 16 vCPUs (AMD EPYC).", "r²SCAN single point with band energies (10 atoms, 160 k-points, bands at 90 k-points): 9 s on 16 vCPUs (AMD EPYC).", "Together these used 23 vCPU-minutes."]}}